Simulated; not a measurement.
{"material": "amorphous SiO₂/largely crystalline HfO₂ with an oxide layer of 75% Ga and 25% C", "family": "dipole layers between amorphous silica and largely crystalline hafnia", "design": {"dopant": "C", "codopant": "Ga", "share": 75}, "added_cations_1e14_per_cm2": {"C": 1.81, "Ga": 5.44}, "method": "Learned potentials made this structure. NEP89 quenched the two films, and PET-MAD relaxed them, and then, with every mass set to 25 u, melted the middle of the stack at 5000 K, held it at 3200 K for 4.5 ps, cooled it to 1400 K in 9 ps and then to 100 K, and relaxed it. r²SCAN at 500 eV (PAW, Γ point, dipole correction) then relaxed it for up to 12 steps, towards 0.12 eV/Å. Atoms tagged 0 stayed where the potentials put them, and those tagged 2 moved as one body. The undoped stacks' and crystalline oxides' values were calculated beforehand in the DFT code, with the same PAW files. A threshold shift is the vacuum step of a blank, which is the same stack with a layer of HfO₂, less this stack's. In trials with C alone, no chain of bonds joined the silica to the hafnia in 12 of 16 cells. The shift of such a cell is that of two separate faces with the oxide between them, and not of a bonded gate stack. About half of the carbon was free CO₂.", "check_against_measurements": "This method missed its check: for six elements, differences between mean shifts were 0.32 V off, where 0.25 was allowed and predicting no change gives 0.44. That supports a large change's direction, and not its size. The other quantities are unchecked. No measured shift was compared for C. No measured shift was compared for Ga.", "limits": "There is no silicon channel, gate metal or fixed charge, and the layer was put at the interface by hand. The potentials have no explicit long-range electrostatics. PET-MAD's energies favour large dipoles more than r²SCAN's do, so it probably exaggerates differences between layers. The slab's free faces can set its gap. The melt's height is fixed by an assumed volume for each oxide, which the added thickness mostly repeats.", "note": "This is one small glass. Its step scatters from glass to glass by 0.6 to 1.2 V, depending on the layer, so only the mean of many is a prediction. A state's shares are as the DFT code divides it among the atoms, and another division would give other shares.", "zero_of_the_shifts": "The blank only adds HfO₂ to HfO₂, which should shift nothing, yet its vacuum step lies 0.26 ± 0.05 V from that of the stack with no layer, for an unknown cause. So the zero of these shifts is unsure by about that much, and those from the blank were mostly more negative than the measured ones.", "threshold_shift_of_all_cells_V": {"mean": 0.051, "standard_error": 0.082, "cells": 126, "mean_from_the_stack_with_no_layer": 0.314}, "r2SCAN": {"vacuum_step_hafnia_less_silica_eV": -1.661, "slab_gap_eV": 4.238, "highest_filled_state_shares": {"O": 0.95, "Si": 0.0, "Hf": 0.03, "Ga": 0.01, "C": 0.0}, "lowest_empty_state_shares": {"O": 0.53, "Si": 0.02, "Hf": 0.16, "Ga": 0.27, "C": 0.01}, "threshold_shift_V": -0.116, "largest_force_left_eV_per_angstrom": 0.107, "dopants": {"C": {"effective_coordination_number": 2.49, "oxygen_bond_angstrom": 1.219, "share_of_its_oxygens_on_Si": 0.2, "share_of_its_oxygens_on_Hf": 0.0}, "Ga": {"effective_coordination_number": 3.85, "oxygen_bond_angstrom": 1.84, "share_of_its_oxygens_on_Si": 0.37, "share_of_its_oxygens_on_Hf": 0.47}}, "Si_O_Si_bridges": 43, "oxygens_on_one_Si": 10, "O_O_bonds": 0}, "structure_from_the_learned_potentials": {"cell_angstrom": [10.5, 10.5, 29.0], "elements": "O O Si O Si Si Si O O O O Si O O O O O O O Si O Si O Si O Si Si O O Si O Si O O O O O Si O O Si O Si Si O O Si O O O O Si Si O O O Si O Si O O O O O O O O Si O Si Si O O O O O Hf O O Hf Hf Hf O O Hf O O O O O Hf O O Hf Hf Hf Hf O O O O O Hf O Hf O O O Hf O O O O O O O Hf Hf Hf Hf Hf O Hf Hf O O O O O O Hf O O Hf O O O Hf O O Hf O O O O O O O Ga O O Ga Ga C C O Ga O O O O O Ga Ga O", "tags": "101011100100100101101010100100100100001110111010000001001110011101100010112121111111211222211212121111211221211222221111112121111111211112211111111111111111111111111", "positions_angstrom": [[3.8, 1.558, 9.916], [4.858, 1.587, 7.473], [4.902, 6.743, 9.406], [4.294, 5.002, 6.551], [6.88, 2.05, 12.774], [3.917, 2.15, 11.437], [2.832, 6.097, 14.674], [9.667, 4.363, 5.956], [8.791, 8.791, 8.099], [5.448, 2.109, 12.023], [9.619, 6.216, 7.619], [8.195, 3.984, 6.576], [4.132, 5.881, 10.556], [8.882, 0.385, 5.004], [7.023, 5.058, 6.22], [9.086, 3.583, 10.717], [2.601, 3.229, 5.74], [1.3, 10.375, 13.966], [7.023, 2.163, 9.7], [2.325, 1.642, 5.84], [0.971, 2.062, 10.095], [7.65, 1.052, 5.85], [2.979, 5.946, 13.061], [9.894, 7.629, 8.355], [6.019, 9.11, 12.603], [5.708, 5.776, 6.808], [1.197, 8.036, 6.08], [3.735, 4.91, 15.417], [0.794, 8.129, 7.677], [0.125, 5.529, 6.525], [5.729, 7.783, 10.283], [8.999, 10.402, 8.105], [2.305, 1.253, 7.444], [10.291, 1.193, 16.413], [0.942, 1.291, 5.098], [7.701, 0.554, 7.402], [5.988, 5.991, 8.396], [3.509, 1.893, 8.35], [6.624, 10.117, 10.196], [8.122, 8.275, 11.34], [4.013, 5.153, 12.026], [0.524, 9.231, 5.227], [6.6, 8.789, 11.139], [2.432, 1.022, 13.861], [7.613, 3.524, 12.939], [8.339, 3.732, 8.173], [8.175, 4.518, 11.742], [3.242, 3.494, 8.36], [4.696, 9.592, 6.916], [5.389, 7.23, 6.146], [7.774, 2.646, 5.797], [4.857, 0.524, 6.215], [4.173, 8.086, 6.824], [7.026, 4.695, 10.544], [3.883, 7.493, 8.318], [3.593, 0.827, 5.231], [7.825, 3.56, 9.65], [3.049, 4.372, 19.415], [9.428, 7.34, 11.446], [1.544, 5.079, 7.185], [6.196, 0.616, 5.317], [7.91, 1.098, 11.924], [5.358, 5.011, 12.922], [10.015, 7.251, 9.931], [0.556, 6.672, 5.459], [9.066, 0.458, 9.621], [3.426, 3.684, 11.626], [10.387, 0.167, 5.584], [2.803, 8.039, 5.963], [2.924, 4.26, 6.955], [7.652, 0.827, 10.343], [10.269, 0.291, 7.195], [5.0, 2.763, 20.729], [8.462, 0.971, 21.117], [6.069, 4.516, 22.172], [0.17, 8.537, 15.612], [1.794, 6.262, 23.149], [5.018, 6.262, 20.727], [10.08, 6.3, 18.479], [9.13, 4.598, 19.209], [6.465, 9.495, 17.642], [3.482, 8.206, 17.255], [4.604, 10.091, 17.3], [8.502, 8.037, 21.175], [9.479, 1.013, 22.927], [7.637, 6.357, 19.487], [0.36, 0.901, 19.862], [6.067, 1.015, 22.179], [8.265, 2.763, 23.273], [3.124, 8.014, 23.11], [6.957, 6.268, 21.554], [1.184, 5.856, 14.956], [8.039, 7.91, 17.2], [1.794, 9.759, 23.152], [4.066, 8.016, 21.252], [6.958, 2.764, 21.554], [1.411, 2.69, 19.478], [8.263, 6.258, 23.269], [8.661, 8.946, 14.179], [9.87, 2.781, 18.682], [7.119, 1.051, 17.524], [2.575, 9.721, 21.325], [9.481, 4.514, 22.914], [2.591, 6.225, 17.641], [6.525, 3.046, 17.676], [3.12, 1.012, 23.1], [0.042, 2.756, 22.21], [1.939, 2.399, 14.546], [6.957, 9.766, 21.557], [8.467, 4.53, 21.161], [2.538, 6.292, 21.256], [8.263, 9.76, 23.28], [0.042, 6.261, 22.213], [0.041, 9.759, 22.222], [6.067, 8.015, 22.181], [0.754, 4.509, 23.987], [4.049, 4.506, 21.26], [4.017, 1.027, 21.226], [3.516, 4.236, 17.447], [6.726, 6.189, 17.453], [1.562, 6.295, 19.388], [10.396, 4.149, 15.667], [9.479, 8.014, 22.922], [9.121, 7.989, 19.198], [3.122, 4.515, 23.099], [3.08, 8.124, 19.351], [1.933, 9.565, 17.495], [2.863, 1.043, 19.508], [1.832, 3.07, 17.489], [6.119, 3.131, 15.558], [5.259, 1.063, 15.796], [5.028, 9.776, 20.691], [0.754, 1.014, 23.996], [8.919, 1.042, 19.091], [0.543, 8.092, 19.904], [4.573, 2.411, 17.326], [7.447, 2.757, 19.529], [1.793, 2.761, 23.147], [0.753, 8.008, 23.994], [7.514, 9.633, 19.458], [1.628, 9.845, 19.5], [0.589, 4.556, 19.954], [5.401, 4.774, 18.026], [2.503, 2.784, 21.312], [3.769, 0.612, 14.714], [0.162, 2.001, 12.265], [9.465, 6.04, 15.19], [6.494, 6.075, 15.534], [0.351, 10.024, 16.66], [7.955, 4.508, 17.508], [8.934, 5.889, 12.103], [0.863, 2.564, 15.964], [7.028, 9.752, 13.93], [0.034, 5.339, 15.283], [0.557, 2.046, 11.175], [5.411, 7.717, 17.834], [0.092, 9.083, 13.761], [3.221, 7.504, 15.359], [6.693, 1.132, 14.11], [6.404, 9.715, 15.646], [9.766, 9.752, 18.234], [0.082, 7.947, 12.387], [8.978, 7.779, 15.601], [5.645, 4.708, 14.691], [2.945, 1.218, 12.332]]}, "structure_after_r2SCAN": {"cell_angstrom": [10.5, 10.5, 29.0], "elements": "O O Si O Si Si Si O O O O Si O O O O O O O Si O Si O Si O Si Si O O Si O Si O O O O O Si O O Si O Si Si O O Si O O O O Si Si O O O Si O Si O O O O O O O O Si O Si Si O O O O O Hf O O Hf Hf Hf O O Hf O O O O O Hf O O Hf Hf Hf Hf O O O O O Hf O Hf O O O Hf O O O O O O O Hf Hf Hf Hf Hf O Hf Hf O O O O O O Hf O O Hf O O O Hf O O Hf O O O O O O O Ga O O Ga Ga C C O Ga O O O O O Ga Ga O", "tags": "101011100100100101101010100100100100001110111010000001001110011101100010112121111111211222211212121111211221211222221111112121111111211112211111111111111111111111111", "positions_angstrom": [[3.754, 1.547, 9.911], [4.858, 1.587, 7.473], [4.89, 6.739, 9.386], [4.294, 5.002, 6.551], [6.774, 2.134, 12.721], [3.81, 2.194, 11.407], [2.708, 6.21, 14.538], [9.667, 4.363, 5.956], [8.791, 8.791, 8.099], [5.332, 2.19, 12.0], [9.619, 6.216, 7.619], [8.195, 3.984, 6.576], [4.046, 5.88, 10.467], [8.882, 0.385, 5.004], [7.023, 5.058, 6.22], [9.04, 3.585, 10.736], [2.601, 3.229, 5.74], [1.204, 10.461, 14.021], [6.968, 2.192, 9.661], [2.325, 1.642, 5.84], [0.917, 2.187, 9.91], [7.65, 1.052, 5.85], [2.854, 6.022, 12.932], [9.894, 7.629, 8.355], [5.948, 9.18, 12.531], [5.708, 5.776, 6.808], [1.197, 8.036, 6.08], [3.622, 5.032, 15.282], [0.794, 8.129, 7.677], [0.125, 5.529, 6.525], [5.711, 7.75, 10.296], [8.999, 10.402, 8.105], [2.305, 1.253, 7.444], [10.152, 1.33, 16.347], [0.942, 1.291, 5.098], [7.701, 0.554, 7.402], [5.988, 5.991, 8.396], [3.509, 1.893, 8.35], [6.576, 10.122, 10.117], [8.092, 8.336, 11.298], [3.892, 5.195, 11.938], [0.524, 9.231, 5.227], [6.559, 8.817, 11.093], [2.256, 1.17, 13.787], [7.521, 3.597, 12.899], [8.339, 3.732, 8.173], [8.123, 4.567, 11.708], [3.242, 3.494, 8.36], [4.696, 9.592, 6.916], [5.389, 7.23, 6.146], [7.774, 2.646, 5.797], [4.857, 0.524, 6.215], [4.173, 8.086, 6.824], [6.997, 4.729, 10.496], [3.883, 7.493, 8.318], [3.593, 0.827, 5.231], [7.799, 3.572, 9.639], [2.939, 4.515, 19.254], [9.384, 7.384, 11.421], [1.544, 5.079, 7.185], [6.196, 0.616, 5.317], [7.775, 1.14, 11.887], [5.249, 5.086, 12.81], [10.003, 7.261, 9.926], [0.556, 6.672, 5.459], [9.024, 0.482, 9.617], [3.299, 3.72, 11.575], [10.387, 0.167, 5.584], [2.803, 8.039, 5.963], [2.924, 4.26, 6.955], [7.582, 0.847, 10.3], [10.269, 0.291, 7.195], [4.913, 2.919, 20.542], [8.372, 1.13, 20.938], [5.972, 4.671, 21.995], [0.058, 8.614, 15.526], [1.698, 6.417, 22.972], [4.924, 6.417, 20.549], [9.987, 6.454, 18.318], [9.037, 4.749, 19.043], [6.342, 9.628, 17.522], [3.378, 8.344, 17.093], [4.488, 10.234, 17.18], [8.399, 8.182, 21.007], [9.383, 1.169, 22.75], [7.54, 6.502, 19.325], [0.264, 1.047, 19.692], [5.971, 1.171, 22.002], [8.169, 2.918, 23.096], [3.027, 8.169, 22.933], [6.86, 6.423, 21.377], [1.067, 5.959, 14.818], [7.928, 8.05, 17.071], [1.698, 9.915, 22.975], [3.971, 8.172, 21.08], [6.861, 2.92, 21.377], [1.313, 2.842, 19.32], [8.167, 6.413, 23.092], [8.582, 9.11, 14.08], [9.788, 2.941, 18.52], [6.988, 1.191, 17.373], [2.491, 9.876, 21.152], [9.384, 4.669, 22.737], [2.488, 6.37, 17.492], [6.428, 3.2, 17.528], [3.023, 1.167, 22.923], [-0.054, 2.911, 22.033], [1.632, 2.555, 14.324], [6.861, 9.921, 21.38], [8.368, 4.685, 20.991], [2.448, 6.446, 21.085], [8.166, 9.915, 23.103], [-0.055, 6.416, 22.036], [-0.055, 9.915, 22.045], [5.97, 8.171, 22.004], [0.658, 4.664, 23.81], [3.955, 4.663, 21.089], [3.922, 1.183, 21.052], [3.419, 4.376, 17.3], [6.617, 6.333, 17.312], [1.455, 6.451, 19.228], [10.251, 4.312, 15.599], [9.383, 8.169, 22.745], [9.035, 8.145, 19.042], [3.025, 4.671, 22.922], [2.975, 8.275, 19.179], [1.84, 9.71, 17.323], [2.766, 1.196, 19.335], [1.735, 3.201, 17.322], [6.027, 3.278, 15.438], [5.147, 1.204, 15.714], [4.939, 9.929, 20.498], [0.657, 1.169, 23.819], [8.844, 1.191, 18.9], [0.446, 8.25, 19.758], [4.477, 2.567, 17.205], [7.378, 2.919, 19.364], [1.697, 2.916, 22.97], [0.656, 8.163, 23.817], [7.434, 9.783, 19.308], [1.543, 10.0, 19.327], [0.486, 4.71, 19.804], [5.295, 4.924, 17.886], [2.419, 2.934, 21.143], [3.594, 0.892, 14.678], [0.019, 1.463, 11.923], [9.349, 6.185, 15.008], [6.377, 6.234, 15.39], [0.258, 10.157, 16.485], [7.849, 4.664, 17.35], [8.87, 5.94, 12.067], [0.693, 2.711, 15.847], [6.932, 9.876, 13.844], [-0.095, 5.478, 15.154], [0.458, 1.833, 10.913], [5.289, 7.85, 17.684], [0.009, 9.178, 13.686], [3.104, 7.625, 15.201], [6.589, 1.238, 14.064], [6.271, 9.801, 15.538], [9.68, 9.886, 18.075], [0.032, 8.0, 12.362], [8.853, 7.903, 15.475], [5.551, 4.842, 14.572], [2.806, 1.262, 12.265]]}, "run_times": ["melt and quench of 2 cells with the learned potential PET-MAD, 64 runs (165 atoms): 2,053 to 5,381 s each on 4 vCPUs (AMD EPYC, Intel Xeon).", "r²SCAN relaxation, 126 runs (165 atoms): 139 to 1,157 s each on 16 vCPUs (AMD EPYC, Intel Xeon).", "HSE06 single point, 4 runs (165 atoms): 400 to 751 s each on 16 vCPUs (AMD EPYC, Intel Xeon)."]}